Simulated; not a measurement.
{"formula": "La2Au4GaSn3", "space_group": "P-4m2", "property": "Mössbauer parameters", "of": {"nucleus": "119Sn"}, "method": {"name": "r²SCAN", "program": "dft", "known_error": "In our tests its isomer shifts missed 27 measured ones by 0.12 mm/s on average, and its splittings were typically a quarter off, and too large for tin(II)."}, "notes": ["The parameters are for atoms at rest. Velocities are for the γ ray of 23.87 keV. The splitting has the sign of eQVzz, for the excited level's tabulated quadrupole moment Q of −132 mb (Stone, IAEA, INDC(NDS)-0833, 2021). A site's number counts its element's sites in the structure's order.", "The isomer shift is against CaSnO₃ or SnO₂, from the density at the nucleus by a straight line that is fitted to the measured shifts of 27 sites. How well it ranks similar crystals hasn't been tested.", "Spin–orbit coupling is left out, which can move the gradients at and beside Au and Sn. In our tests it moved some heavy elements' by next to nothing, and Bi's in Bi₂Se₃ by over half."], "values": {"sites": {"Sn1": {"isomer_shift_mm_per_s": 1.82, "quadrupole_splitting_mm_per_s": 0.88, "Vzz_1e21_V_per_m2": -10.7, "asymmetry": 0, "Vzz_axis": "along c"}, "Sn2": {"isomer_shift_mm_per_s": 1.72, "quadrupole_splitting_mm_per_s": -0.2, "Vzz_1e21_V_per_m2": 2.36, "asymmetry": 0.48, "Vzz_axis": "along c (towards a neighbouring Au)"}}, "mean_isomer_shift_mm_per_s": 1.75}, "structure": {"cell": {"a": 4.611, "c": 11.057}, "sites": [["La", "2g", 0, 0.5, 0.2472], ["Au", "1a", 0, 0, 0], ["Au", "1b", 0.5, 0.5, 0], ["Au", "2g", 0, 0.5, 0.6254], ["Ga", "1c", 0.5, 0.5, 0.5], ["Sn", "1d", 0, 0, 0.5], ["Sn", "2g", 0, 0.5, 0.8652]], "relaxed_in": "r²SCAN", "starting_structure": "a calculated one from the Alexandria database"}, "ground_state": {"method": "r²SCAN", "program": "dft", "energy_above_hull_meV_per_atom": 10, "magnetic_order": "none"}, "notes_on_the_results": {"notes": ["At Sn2, a coarser mesh of k-points changes the quadrupole splitting by 0.02 mm/s.", "By Löwdin's projections, Sn1's valence shell holds 1.43 s and 2.89 p electrons, of which the p orbital along the axis of Vzz holds 1.09 electrons, and the two across it 0.90 each on average; Sn2's valence shell holds 1.48 s and 3.14 p electrons, of which the p orbital along the axis of Vzz holds 1.02 electrons, and the two across it 1.06 each on average. These counts move charge from anions to cations, so they compare only between sites with like neighbours, and to about 0.03 electron. In our tests an imbalance of under 0.2 electron followed the gradient poorly. In a few test crystals an s electron was worth about +3.6 mm/s of shift, and a p electron −0.4."]}, "run_times": {"this_property": ["r²SCAN single point with electric field gradients (10 atoms, 1,620 k-points): 31 s on 16 vCPUs (AMD EPYC).", "r²SCAN single point with electric field gradients (10 atoms, 784 k-points): 54 s on 4 vCPUs (AMD EPYC).", "r²SCAN single point (10 atoms, 384 k-points): 43 s on 4 vCPUs (AMD EPYC).", "Together these used 15 vCPU-minutes."]}}